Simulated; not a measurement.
{"formula": "SnNbS2", "space_group": "P6_3/mmc", "property": "Seebeck coefficient against doping and temperature", "of": {"carriers": "holes"}, "method": {"name": "Boltzmann equation at a constant relaxation time, on r²SCAN's bands with spin–orbit coupling", "program": "The DFT code and BoltzTraP2 26.3.1", "known_error": "In our tests on six undoped semimetals at 300 K, it had the wrong sign in four, and missed the measured coefficients by 9 to 177 μV/K. In later tests with the DFT code on ScAs and WSi₂, whose bands overlap by over 1 eV, it had the right signs, and missed their small coefficients by up to 7 μV/K. Our only test on a doped crystal whose bands overlap by over 0.1 eV in r²SCAN was Cu₃SbSe₄, which is really a semiconductor, and there it missed measured coefficients by up to 340 μV/K."}, "notes": ["Each mass is that of one parabolic band with as many holes and the same conductivity or Seebeck coefficient. Those are of the holes alone, and count the undoped crystal's own among them. The Seebeck mass is null where no such band was found.", "The values without an axis are for grains of all orientations side by side.", "While one sign of carrier conducts, the coefficient depends on how the relaxation time changes with energy, and not on its length. The second set of values has scattering in proportion to the density of states, which in doped crystals missed measurements by more, nearly always falling short, and sometimes had the wrong sign. Among undoped semimetals it had the measured sign in CoSi, NbP, NbAs, TaAs and ScAs, but on r²SCAN's bands not in Fe₂VAl.", "Doping only moves the Fermi level in the static crystal's bands, which is crude at 10²¹ per cm³. Phonon drag and polarons are left out, and whether the crystal can be so doped or so heated isn't calculated."], "caution": "Some of these results are doubtful; see the notes after them.", "values": {"seebeck_coefficient_microvolt_per_K": null}, "structure": {"cell": {"a": 3.345, "c": 17.426}, "sites": [["Sn", "2a", 0, 0, 0], ["Nb", "2c", "1/3", "2/3", 0.25], ["S", "4e", 0, 0, 0.161]], "relaxed_in": "r²SCAN", "starting_structure": "a measured one from the Crystallography Open Database"}, "ground_state": {"method": "r²SCAN", "program": "dft", "energy_above_hull_meV_per_atom": 0, "magnetic_order": "none"}, "notes_on_the_results": {"notes": ["The interpolation puts a band edge 68 meV beyond every calculated level, which is more than our check allows. So the figures are only a guide, and aren't counted as this crystal's values.", "The undoped crystal's own electrons and holes change the coefficient by 10 μV/K or more up to 10²¹ per cm³ at 300 K, up to 10²¹ at 600 K and up to 10²¹ at 900 K, and the second set's often at heavier doping and lower temperature too. Those values, of which some even have their sign reversed, hang on the overlap, and on giving electrons and holes the same relaxation time. r²SCAN can close a real gap.", "The bands have an overlap of 3.78 eV, against an overlap of 3.99 eV without spin–orbit coupling. A narrow gap or an overlap can change much with the method, and these results with it.", "Within 0.3 eV of their top, the valence bands have maxima at A (one valley). Valleys with a barrier of under 15 meV between them count as one.", "BoltzTraP2 interpolated the bands from 703 k-points that symmetry leaves distinct, and misses further points in and around the overlap by about 6 meV.", "If the real crystal has a gap, even HSE06 may leave it too narrow or closed, since the structure was relaxed without one, which can move the bonds that set it.", "The undoped values hang on the overlap, and the coefficient above all on the assumption that electrons and holes have the same relaxation time. At 300 K the two sets disagree even in its sign, so the bands alone don't settle it.", "The highest power factor is sought among the dopings of 10¹⁷ to 10²¹ per cm³ that give the coefficient the carriers' own sign, and leave the Fermi level within 0.5 eV of the overlap. At 300 and 600 K it is still rising at one of those limits. At 900 K there is no such doping. At 300 and 600 K its coefficient is under 100 μV/K in size, so the carriers' own conduction of heat would leave a poor thermoelectric."]}, "run_times": {"this_property": ["r²SCAN+SOC single point with band energies, 4 runs (8 atoms, 432 k-points): from 11 s (bands at 32 k-points) to 42 s (bands at 252 k-points) on 16 vCPUs (AMD EPYC), summing to 1.8 min.", "BoltzTraP2, band interpolation and Boltzmann transport (8 atoms, 17 bands, 703 irreducible k-points): 75 s on 4 vCPUs (Intel Xeon).", "BoltzTraP2, band interpolation and search for valleys (8 atoms, 17 bands, 703 irreducible k-points): 49 s on 4 vCPUs (Intel Xeon).", "Together these used 38 vCPU-minutes."]}}